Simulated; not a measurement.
{"formula": "Mg4ZnSn3", "space_group": "P4/mmm", "property": "optical response and colour of a metal", "method": {"name": "r²SCAN", "program": "dft", "known_error": "In our tests on 21 metals, its reflectance near 633 nm missed the measured one by 4 percentage points in the median, but by 19 to 28 in copper, TiN and AuAl₂, and in an earlier test by 38 in VN."}, "notes": ["The spectrum is that of independent particles, without local fields or spin–orbit coupling. The free electrons' damping isn't calculated, but taken as 0.1 eV. The transitions between bands are smeared by 0.1 eV, and their lifetimes, which would smooth peaks and dips, are left out.", "A reflectance is a flat surface's at normal incidence, and the colour is that of its mirror reflection in daylight. They and ε are means over polarisations. The film is free-standing and has that mean ε, and the sunlight is AM1.5G. The sphere is far smaller than the wavelength, and a value for a range is a mean over photon energy. The dip is the lowest clear local minimum from 390 to 750 nm, and its place is only rough.", "The lowest plasmon is taken as the first energy at which ε₁ rises through zero with an ε₂ under 2, or under 5 if that zero is sharp. The strongest peak of energy loss can lie far higher. Over 8 eV ε₁ often grazes zero, so the plasmon can be many eV wide, and another zero could have counted. Its energy hasn't been tested against measurement.", "The remaining notes are on the crystal's structure and ground state.", "r²SCAN puts grey tin, the reference for Sn, about 0.1 eV per atom too far below white tin, the metal (against the real difference in Mehl et al., arXiv:2010.07168). So a metal's formation energy can be about 0.1 eV too high for each Sn atom, as our fit to measured intermetallics also finds, with a wide scatter. That changes its energy above the hull only where elemental Sn is a competing phase."], "caution": "The crystal's structure or ground state is in some doubt; see the notes after the results.", "values": {"unscreened_plasma_energy_of_free_electrons_eV": 8.83, "least_unscreened_plasma_energy_over_polarisations_eV": 6.47, "polarisation_of_plasmon_and_onset": "across c", "lowest_plasmon_eV": 12.67, "interband_onset_eV": null, "reflectance_percent": {"450 nm": 82, "550 nm": 76, "633 nm": 79, "650 nm": 81}, "permittivity_at_633_nm": {"ε1": -23, "ε2": 21}, "dip_in_reflectance": {"wavelength_nm": 570, "reflectance_percent": 75}, "interband_ε2": {"0.5 eV": 62, "0.75 eV": 39, "1 eV": 48, "1.25 eV": 20, "1.5 eV": 15, "2 eV": 19, "3 eV": 8.0, "5 eV": 3.1}, "plasmonic_quality_−ε1/ε2_at_633_nm": 1.1, "colour_CIELAB": {"L*": 91, "a*": 0, "b*": -3, "C*": 3}, "sunlight_absorbed_by_an_opaque_piece_percent": 16, "daylight_through_a_10_nm_film_percent": 15, "width_of_hyperbolic_range_eV": 0.0, "absorption_of_a_small_sphere_in_water_um2_per_um3": {"400 to 700 nm": 9.1, "700 to 1350 nm": 1.4}, "mean_interband_ε2_from_800_to_2500_nm": 36}, "structure": {"cell": {"a": 3.272, "c": 16.459}, "sites": [["Mg", "2g", 0, 0, 0.1023], ["Mg", "2g", 0, 0, 0.3688], ["Zn", "1c", 0.5, 0.5, 0], ["Sn", "1d", 0.5, 0.5, 0.5], ["Sn", "2h", 0.5, 0.5, 0.2361]], "relaxed_in": "r²SCAN", "starting_structure": "a calculated one from the Alexandria database"}, "ground_state": {"method": "r²SCAN", "program": "dft", "energy_above_hull_meV_per_atom": 138, "magnetic_order": "none"}, "notes_on_the_results": {"notes": ["The free electrons' plasma energy is 8.83 eV (9.8 across c and 6.5 along c). The plasmon is given for light polarised across c, where the crystal conducts best. With the transitions between bands, the lowest plasmon lies at 12.67 eV, where that polarisation's ε₁ rises through zero and ε₂, with the free electrons' part, is 0.16.", "Up to 8 eV, the mean ε₂ of the transitions between bands has local peaks of 21 at 1.8 eV, 11 at 3.6 eV and 3.2 at 4.9 eV. For light polarised across c, the ε₂ of the transitions between bands is already over 1 at 0.3 eV, the lowest energy that is looked at, so no onset is given. A clear window, in which it stays under 1 just above the plasmon, is looked for only where the plasmon lies under 5 eV.", "Between 0.5 and 5 eV, a small sphere of it in water absorbs with its most prominent peak at 4.64 eV, where its cross-section for each volume is 81 μm² per μm³ and ε is −4.5 + 2.9i for the polarisation that absorbs most. The sphere's plasmon needs ε₁ near −3.5 and a small ε₂.", "From 0.83 eV to 0.88 eV, ε₁ is negative for one polarisation and positive for another. But to count as hyperbolic it has to be larger in size than ε₂ in both, and no such range is 0.05 eV wide. Within that stretch it comes nearest at 0.84 eV, where ε is −153 + 47i across c and 2.9 + 72i along c.", "The remaining notes are on the crystal's structure and ground state.", "The crystal's relaxation moved far from the starting structure."]}, "run_times": {"this_property": ["r²SCAN single point with independent-particle optics (8 atoms, 507 k-points, 101 bands, k·p interpolation between the k-points): 2.4 min on 4 vCPUs (Intel Xeon)."]}}